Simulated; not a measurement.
{"formula": "SrNiRuB2", "space_group": "I-4m2", "property": "Mössbauer parameters", "of": {"nucleus": "99Ru"}, "method": {"name": "r²SCAN", "program": "dft", "known_error": "In our tests its isomer shifts missed 11 measured ones by 0.06 mm/s on average, of a range of 1.9."}, "notes": ["The parameters are for atoms at rest. Velocities are for the γ ray of 89.4 keV. The coupling is eQVzz, for the excited level's tabulated quadrupole moment Q of +231 mb (Stone, IAEA, INDC(NDS)-0833, 2021).", "The isomer shift is against Ru metal, from the density at the nucleus by a straight line that is fitted to the measured shifts of 11 sites. Four of those are complex ions, which we calculated in salts of our own choice. We haven't compared this nucleus's calculated couplings with measured ones."], "structure": {"cell": {"a": 3.745, "c": 10.732}, "sites": [["Sr", "2a", 0, 0, 0], ["Ni", "2c", 0, 0.5, 0.25], ["Ru", "2d", 0, 0.5, 0.75], ["B", "4e", 0, 0, 0.3263]], "relaxed_in": "r²SCAN", "starting_structure": "a guess, made by putting other elements into another crystal's structure, and relaxing or resizing it with learned potentials"}, "values": {"sites": {"Ru": {"isomer_shift_mm_per_s": 0.0, "quadrupole_coupling_mm_per_s": 0.73, "Vzz_1e21_V_per_m2": 9.47, "asymmetry": 0, "Vzz_axis": "along c"}}}, "ground_state": {"method": "r²SCAN", "program": "dft", "energy_above_hull_meV_per_atom": 0, "magnetic_order": "none"}, "notes_on_the_results": {"notes": ["By Löwdin's projections, Ru's d orbitals hold 7.26 electrons, and dxy + dx²−y² − (dxz + dyz)/2 − dz² is −0.19, with z along the axis of Vzz. These counts move charge from anions to cations, so they compare only between sites with like neighbours, and to about 0.03 electron. A positive imbalance makes Vzz more positive, but uneven p orbitals, which aren't counted, often outweigh it."]}, "run_times": {"this_property": ["r²SCAN single point with electric field gradients (5 atoms, 6,561 k-points): 15 s on 16 vCPUs (AMD EPYC).", "r²SCAN single point with electric field gradients (5 atoms, 2,304 k-points): 25 s on 4 vCPUs (AMD EPYC).", "r²SCAN single point (5 atoms, 1,200 k-points): 16 s on 4 vCPUs (AMD EPYC).", "Together these used 6.7 vCPU-minutes."]}}